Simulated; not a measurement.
{"formula": "Ag2MnGeSe4", "space_group": "Pmn2_1", "property": "band gap and magnetic moments under pressure", "method": {"name": "r²SCAN+rVV10, from cells of slightly less and more volume with the shape and atoms relaxed, at 0 K", "program": "dft", "known_error": "In our tests of r²SCAN on nine mostly stiff crystals without moments, the gap's dE/d ln V was on average 1.0 eV from the measured one and its dE/dP 7 meV per GPa, though a soft crystal's error per GPa can be many times that, and those tests say nothing of a magnet's slopes."}, "notes": ["The remaining notes are on the crystal's structure and ground state.", "Without a U, the gap in r²SCAN+rVV10 of a compound with moments on an open d shell can be several times too narrow.", "r²SCAN+rVV10 can choose the wrong magnetic order, or give one to a crystal that really has none."], "structure": {"cell": {"a": 7.997, "b": 7.3, "c": 6.848}, "sites": [["Ag", "4b", 0.2604, 0.1837, 0], ["Mn", "2a", 0, 0.6494, 0.0327], ["Ge", "2a", 0, 0.3285, 0.5226], ["Se", "2a", 0, 0.3347, 0.1767], ["Se", "2a", 0, 0.6238, 0.6628], ["Se", "4b", 0.2417, 0.1625, 0.6229]], "relaxed_in": "r²SCAN+rVV10", "starting_structure": "a calculated one from the Materials Project"}, "values": {"gap_slope_with_pressure_meV_per_GPa": 44.1, "gap_slope_with_log_volume_eV": -2.2, "least_direct_gap_slope_with_log_volume_eV": -2.2, "log_moment_slope_with_log_volume": 0.08, "hydrostatic_bulk_modulus_GPa": 49.9}, "ground_state": {"method": "r²SCAN+rVV10", "program": "dft", "energy_above_hull_meV_per_atom": 21, "band_gap_eV": 0.75, "magnetic_order": "antiferromagnetic"}, "notes_on_the_results": {"notes": ["With 2% less and more volume (steps of 0.02 in ln V), and the shape and atoms relaxed, in the same magnetic order, the pressure changes by +1.01 and −0.98 GPa, which is a bulk modulus of 49.9 GPa. Each 1% of volume changes a by 0.44%, b by 0.27% and c by 0.29%.", "The r²SCAN+rVV10 gap changes by +47 meV when squeezed and by −41 meV when stretched, so dE/d ln V is −2.20 eV and dE/dP is 44.1 meV per GPa.", "The gap stays direct, so the least direct gap has nearly the same slope.", "The integral of the spin density's size, which is 0.62 μB per atom, changes by −0.17% when squeezed and by +0.17% when stretched, so d ln m/d ln V is 0.08."]}, "run_times": {"this_property": ["r²SCAN+rVV10 relaxation in a fixed cell, 9 runs (32 atoms, 54 k-points, spin-polarised): from 69 s (3 steps) to 3.0 min (5 steps) on 16 vCPUs (AMD EPYC), summing to 20 min.", "r²SCAN+rVV10 single point with band energies, 3 runs (32 atoms, 54 k-points, bands at 22 k-points, spin-polarised): 51 to 84 s each on 16 vCPUs (AMD EPYC), summing to 3.5 min.", "Together these used 6.3 vCPU-hours."]}}